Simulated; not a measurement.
{"step": "Si–Si + H₂O → Si–OH + H–Si", "site": "one of the stack's own Si–Si bonds", "place": "1.9 Å into the Si from interface 1, Si(001) under SiO₂", "stack": "SiO₂ on Si(001) (model 2)", "series": ["the reactions of one bond (at Si5–Si120, one of the stack's own Si–Si bonds) in a stack of SiO₂ on Si(001) (model 2), by the reagent"], "model": "The clean cell has 257 atoms and is 12.2 × 12.2 Å in the plane. It repeats 18 Å of Si and 12 Å of amorphous SiO₂, with no vacuum. In the plane the Si has r²SCAN's lattice constant (a = 5.444 Å). The film is one small, fully bonded network of about 2.2 g/cm³, which stands in for the glass. The channel's atoms with one, two and three bonds to O number 5, 4 and 3 at interface 1, and 3, 4 and 5 at interface 2. The cell is one of 48 networks that were annealed by switching bonds under a model of springs, with six H atoms on chosen sorts of site. The learned potential PET-MAD relaxed the lowest, and r²SCAN chose among eight for a low energy, a clean gap, a small field in the channel and a usual density. The cell was aged until 47 anneals and pushes with PET-MAD proposed nothing that r²SCAN put 0.01 eV lower. r²SCAN then relaxed its atoms and its period. A real interface has many local structures, and this is only one.", "method": "Plane-wave PAW DFT in our DFT code, with waves that fade out about a cutoff of 510 eV and end at 561, the one k-point (¼, ¼, ¼) and 0.01 eV of Gaussian smearing. A model of springs sketched routes for this step, with its possible partners and the sides from which they meet. A learned potential followed those, and proposed 4 routes. The meta-GGA r²SCAN took a single point at each one's top, and relaxed the ends of each, with all atoms free in a fixed lattice. It ran a climbing-image nudged elastic band of five inner images on 3 of them, and the one with about the lowest top is given, with a preference for the named bonds and for low ends. The screened hybrid HSE06 then relaxed that route's ends and band again. The values in the double range-separated hybrid HISS are single points on HSE06's structures. The values in r²SCAN+rVV10 and the GGA RPBE are single points on r²SCAN's structures. The periodic images of each stage's fitted dipole are removed by this study's own model of layered dielectrics. Every functional's start, top and end were solved with a search for lower electronic states. This is one step at one site of one model, and another mechanism can be lower. The energies have no vibrations, tunnelling or temperature.", "known_errors": "Against 10 measured activation energies of H₂'s reaction with dangling bonds and of the H's loss, with zero-point terms, HSE06 was 0.35 eV off on average (16% of their size). That missed our marks, but beat predicting no change between like cases. The others' mean misses were: HISS 0.36 eV (17%), r²SCAN 0.39 eV (18%). At the Si and Ge of a channel, its barriers counted from H₂ in the gas were on average 0.33 eV too low (21%), and its energies to free an H atom 0.48 eV too high (18%). Some of the measured barriers count from H₂ dissolved in the oxide, which could move that first error by 0.1 eV (6%) either way. Those are all in Si, SiGe, SiC or SiO₂, and no other material's, passivant's or step's energy was checked. In 162 cases drawn at random, a wider search from another seed found a top over 0.1 eV lower in r²SCAN for 11, by up to 1.05 eV (65% of its barrier). In 124 cases, VASP's r²SCAN barrier on the same structures differed by 0.01 eV on average (0.9%).", "conventions": "The reaction energy is the end's less the start's. Each is this route's own local minimum, with the reactants or the products side by side, and their lowest form can lie well under it. Atoms keep their numbers in the clean stack, but for added ones and the site's own H, which follow those, and z runs across the layers. Each near atom is given in one periodic image, so a bond may cross the cell's edge. An IAO charge is an atom's charge in our DFT code's intrinsic atomic orbitals.", "bonds_in_HSE06": {"broken": ["Si5–Si120", "O258–H260"], "formed": ["Si5–H260", "Si120–O258"]}, "barrier_eV": {"HSE06": 1.8, "HISS": 1.98, "r²SCAN": 1.75, "r²SCAN+rVV10": 1.75, "RPBE": 1.67}, "reverse_barrier_eV": {"HSE06": 2.24, "HISS": 2.53, "r²SCAN": 2.2, "r²SCAN+rVV10": 2.18, "RPBE": 1.9}, "reaction_energy_eV": {"HSE06": -0.45, "HISS": -0.56, "r²SCAN": -0.46, "r²SCAN+rVV10": -0.43, "RPBE": -0.24}, "eV over the neutral site alone and H₂O in the gas": {"start": {"HSE06": 0.06, "HISS": -0.02, "r²SCAN": -0.17, "r²SCAN+rVV10": -0.37, "RPBE": 0.51}, "top": {"HSE06": 1.85, "HISS": 1.95, "r²SCAN": 1.58, "r²SCAN+rVV10": 1.38, "RPBE": 2.18}, "end": {"HSE06": -0.39, "HISS": -0.58, "r²SCAN": -0.62, "r²SCAN+rVV10": -0.8, "RPBE": 0.27}}, "agreement_of_the_functionals": {"spread_of_the_barrier": "0.31 eV, or 17% of HSE06's barrier", "all_give_the_reaction_energy_one_sign": true}, "paths": {"HSE06": {"distance_along_it_angstrom": [0.0, 1.29, 2.57, 4.1, 5.54, 6.8, 8.04], "uncorrected_energy_eV": [0.0, 0.07, 0.12, 0.31, 1.79, -0.06, -0.45], "lengths_angstrom": {"Si5–Si120": [2.44, 2.44, 2.42, 2.45, 3.02, 3.31, 3.11], "Si5–H260": [3.67, 2.93, 2.74, 2.42, 1.75, 1.47, 1.5], "Si120–O258": [4.18, 3.64, 2.91, 2.18, 1.81, 1.66, 1.66], "O258–H260": [0.96, 0.96, 0.96, 0.97, 1.17, 2.15, 2.27]}}, "r²SCAN": {"distance_along_it_angstrom": [0.0, 1.17, 2.84, 4.13, 5.4, 6.64, 7.92], "uncorrected_energy_eV": [0.0, 0.06, 0.13, 0.36, 1.75, -0.01, -0.46], "lengths_angstrom": {"Si5–Si120": [2.45, 2.45, 2.43, 2.48, 2.93, 3.29, 3.13], "Si5–H260": [3.58, 2.87, 2.7, 2.39, 1.74, 1.48, 1.5], "Si120–O258": [4.11, 3.74, 2.78, 2.16, 1.86, 1.67, 1.66], "O258–H260": [0.97, 0.96, 0.96, 0.97, 1.2, 2.18, 2.27]}}}, "hydrogen's_vibrations_in_r²SCAN": {"moving_atoms_with_all_others_held": ["H260"], "harmonic_modes_per_cm": {"start": [576, 1179, 3589], "top": ["1153i", 994, 1614], "end": [656, 1078, 2025]}, "zero_point_energy_to_add_eV": {"barrier": {"H": -0.17, "D": -0.12}, "reverse_barrier": {"H": -0.071, "D": -0.05}, "reaction_energy": {"H": -0.098, "D": -0.069}}}, "rates": {"about": "Estimates as (kT/h) exp(−barrier/kT), with any zero-point term above, and with no entropy or tunnelling. They are for atoms that already lie as at that end, so the supply of a reactant isn't in them. A barrier under 0.15 eV has none, nor has a path with no top between its ends, or an end that is held or that lies over a dip. The isotope ratio is from the harmonic partition functions of the modes above. An error of 0.1 eV is a factor of 18 at 125 °C, and of 6 at 400 °C.", "forward at 125 °C": {"log10_per_second": {"HSE06": -7.7, "HISS": -10.0, "r²SCAN": -7.1, "r²SCAN+rVV10": -7.1, "RPBE": -6.1}, "spread_in_decades": 3.9, "rate_over_that_with_D_for_every_moving_H": 4.7}, "forward at 400 °C": {"log10_per_second": {"HSE06": 0.9, "HISS": -0.4, "r²SCAN": 1.3, "r²SCAN+rVV10": 1.3, "RPBE": 1.9}, "spread_in_decades": 2.3, "rate_over_that_with_D_for_every_moving_H": 2.6}, "reverse at 125 °C": {"log10_per_second": {"HSE06": -14.5, "HISS": -18.2, "r²SCAN": -14.0, "r²SCAN+rVV10": -13.8, "RPBE": -10.2}, "spread_in_decades": 8.0, "rate_over_that_with_D_for_every_moving_H": 2.0}, "reverse at 400 °C": {"log10_per_second": {"HSE06": -3.1, "HISS": -5.3, "r²SCAN": -2.8, "r²SCAN+rVV10": -2.6, "RPBE": -0.5}, "spread_in_decades": 4.8, "rate_over_that_with_D_for_every_moving_H": 1.7}}, "electrons_in_HSE06": {"gap of Si, eV": 1.13, "start": {"iao_charges": {"O258": -0.77, "H259": 0.39, "H260": 0.38, "Si5": 1.03, "Si120": 0.48}}, "top": {"iao_charges": {"O258": -0.71, "H259": 0.4, "H260": 0.2, "Si5": 0.83, "Si120": 0.84}, "localised orbitals over the valence edge of Si": [{"eV": -0.29, "spin": "both", "filling": 1.0, "largest_shares": {"Si5": 0.07, "H260": 0.07, "Si111": 0.05, "O258": 0.05}}]}, "end": {"iao_charges": {"O258": -0.83, "H259": 0.4, "H260": -0.2, "Si5": 1.23, "Si120": 1.0}}}, "ends_in_HSE06": {"start": [{"atom": "O258", "bonds_angstrom": {"H259": 0.961, "H260": 0.965}, "bond_angles_degrees": [104.4]}, {"atom": "H259", "bonds_angstrom": {"O258": 0.961}}, {"atom": "H260", "bonds_angstrom": {"O258": 0.965}}, {"atom": "Si5", "bonds_angstrom": {"O226": 1.619, "O238": 1.628, "Si111": 2.406, "Si120": 2.442}, "bond_angles_degrees": [98.7, 105.0, 105.1, 112.5, 116.8, 117.0]}, {"atom": "Si120", "bonds_angstrom": {"O256": 1.697, "Si109": 2.352, "Si107": 2.373, "Si5": 2.442}, "bond_angles_degrees": [92.7, 105.5, 107.0, 109.7, 112.4, 128.9]}], "end": [{"atom": "O258", "bonds_angstrom": {"H259": 0.966, "Si120": 1.658}, "bond_angles_degrees": [116.2]}, {"atom": "H259", "bonds_angstrom": {"O258": 0.966}}, {"atom": "H260", "bonds_angstrom": {"Si5": 1.499}}, {"atom": "Si5", "bonds_angstrom": {"H260": 1.499, "O226": 1.61, "O238": 1.625, "Si111": 2.296}, "bond_angles_degrees": [91.5, 110.5, 111.0, 111.4, 115.3, 115.6]}, {"atom": "Si120", "bonds_angstrom": {"O256": 1.654, "O258": 1.658, "Si109": 2.358, "Si107": 2.44}, "bond_angles_degrees": [97.4, 99.3, 104.1, 107.2, 119.5, 130.8]}]}, "near_atoms_in_HSE06_angstrom": {"start": {"H260": [0.4, -0.62, 3.12], "O258": [-0.12, -0.94, 2.37], "H259": [-0.93, -0.43, 2.41], "Si5": [1.1, 0.96, -0.12], "Si120": [-1.0, 0.74, -1.35], "O238": [1.84, -0.42, 0.32], "O226": [0.93, 1.8, 1.25], "Si109": [-0.14, -0.95, -2.74], "O215": [-1.57, 1.51, 2.19], "Si119": [0.55, -2.76, -1.38], "Si128": [2.39, -1.85, -0.26], "O256": [-2.53, 0.29, -0.78], "Si153": [-0.15, 2.3, 2.31], "O183": [-1.42, -3.16, 1.46], "Si107": [-1.27, 2.8, -2.51], "Si111": [2.93, 2.01, -1.27], "Si133": [-3.13, 2.07, 2.14], "Si91": [1.71, -0.3, -4.07], "O225": [0.57, 2.24, 3.74], "Si102": [3.57, 0.37, -2.83], "Si115": [-4.04, -0.16, -1.4], "Si161": [-1.52, -3.16, 3.08], "O234": [-4.13, 0.79, 2.32], "O247": [-2.22, -1.89, 3.81], "Si98": [-1.9, -1.54, -4.11], "O207": [1.33, 0.0, 4.63], "Si100": [0.58, 3.36, -3.88], "Si170": [1.8, 1.55, 4.52], "O189": [-0.1, -3.5, 3.77], "Si101": [2.38, 4.0, -2.46], "Si96": [-3.06, 2.24, -3.99], "Si154": [1.48, -3.61, 4.0], "O235": [1.87, -2.51, 5.11], "Si163": [1.59, -1.09, 5.79]}, "top, those over 0.1 Å from the start": {"H260": [0.0, 0.0, 0.0], "O258": [-1.07, -0.41, 0.24], "H259": [-1.35, 0.07, 1.05], "Si5": [1.46, 0.95, -0.07], "Si120": [-1.28, 0.57, -1.28], "O238": [2.23, -0.39, 0.56], "O226": [1.08, 1.83, 1.27], "O215": [-1.46, 1.48, 2.1], "Si128": [2.49, -1.84, -0.19], "O256": [-2.92, 0.5, -1.02], "Si153": [-0.04, 2.3, 2.29], "O183": [-1.34, -3.1, 1.5], "Si107": [-1.27, 2.75, -2.37], "Si111": [3.1, 2.08, -1.27], "Si133": [-3.02, 2.1, 2.14], "Si115": [-4.33, -0.19, -1.55]}, "end, those over 0.1 Å from the start": {"H260": [0.72, 0.97, -1.39], "O258": [-0.65, 0.03, 0.15], "H259": [-1.17, 0.21, 0.94], "Si5": [1.53, 1.06, -0.13], "Si120": [-1.31, 0.53, -1.29], "O238": [2.03, -0.36, 0.48], "O226": [0.9, 2.0, 1.02], "O256": [-2.9, 0.28, -0.89], "Si153": [-0.09, 2.34, 2.23], "O183": [-1.33, -3.01, 1.47], "Si107": [-1.3, 2.72, -2.37], "Si111": [3.24, 2.13, -1.23], "O225": [0.72, 2.23, 3.6], "Si115": [-4.33, -0.24, -1.54], "Si100": [0.54, 3.31, -3.79]}}, "other_routes_in_r²SCAN": ["Its top lies 0.15 eV over the given one's.", "Its top lies 0.19 eV over the given one's."], "run_times": ["r²SCAN relaxation in our DFT code (257 atoms): 65 s on 16 vCPUs (AMD EPYC).", "r²SCAN single point with a search for lower states in our DFT code, 4 runs (257 to 260 atoms): 113 to 279 s each on 16 vCPUs (AMD EPYC, AMD EPYC 9755, Intel Xeon).", "sketches of the reaction's routes from a model of springs: 5 s on 2 vCPUs (AMD EPYC).", "searches for saddles and their ends with a learned potential, and not DFT (260 atoms): 144 s on one shared H100.", "r²SCAN single point in our DFT code, 4 runs (260 atoms): 68 to 111 s each on 16 vCPUs (AMD EPYC 9755, Intel Xeon 6975P-C).", "r²SCAN relaxation of a reaction's end in our DFT code, 8 runs (260 atoms): 112 to 375 s each on 16 vCPUs (AMD EPYC, Intel Xeon).", "r²SCAN elastic band in our DFT code, 3 runs (260 atoms): 883 to 1,349 s each on 16 vCPUs (AMD EPYC).", "HSE06 relaxation in our DFT code (257 atoms): 22 s on one H200.", "HSE06 single point with a search for lower states in our DFT code (257 atoms): 37 s on one H200.", "HSE06 relaxation of a reaction's end in our DFT code, 2 runs (260 atoms): 325 to 567 s each on 16 vCPUs (AMD EPYC, Intel Xeon).", "HSE06 elastic band in our DFT code (260 atoms): 2,750 s on 32 vCPUs (AMD EPYC).", "HSE06 single point with a search for lower states in our DFT code, 3 runs (260 atoms): 34 to 35 s each on one H100.", "HISS single point with a search for lower states in our DFT code, 3 runs (260 atoms): 49 to 50 s each on one H100.", "HISS single point with a search for lower states in our DFT code (257 atoms): 46 s on one H200.", "RPBE single point with a search for lower states in our DFT code, 4 runs (257 to 260 atoms): 81 to 330 s each on 16 vCPUs (AMD EPYC, Intel Xeon).", "r²SCAN+rVV10 single point with a search for lower states in our DFT code, 4 runs (257 to 260 atoms): 157 to 336 s each on 16 vCPUs (AMD EPYC, Intel Xeon).", "r²SCAN displacements of hydrogen in our DFT code, 3 runs (260 atoms): 145 to 339 s each on 16 vCPUs (AMD EPYC, AMD EPYC 9755)."]}